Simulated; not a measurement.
{"formula": "HgZnTe2", "space_group": "P-4m2", "property": "self-trapping of a carrier as a small polaron", "of": {"carrier": "hole"}, "method": {"name": "r²SCAN+rVV10 supercell at one k-point, searched from several distortions in PBEsol, with the carrier's self-interaction avoided by taking its energy from an orbital of the distorted, neutral cell and its forces from a run with a twentieth of it", "program": "VASP 6.6.1, with our DFT code for the permittivities", "known_error": "In 34 cases in oxides and halides, of which only three were free holes, it agreed with measurement on whether a carrier traps itself."}, "notes": ["The values leave out spin–orbit coupling.", "The remaining notes are on the crystal's structure and ground state.", "The ground state's two gaps alone don't show whether spin–orbit coupling has inverted the bands.", "Without spin–orbit coupling, a narrow gap in r²SCAN+rVV10 of a compound of Sb, Te, Hg or Tl can be too wide as well as too narrow.", "With spin–orbit coupling a gap in r²SCAN+rVV10 is usually too narrow, unless the bands are inverted, so it needn't be nearer the real one than the gap without."], "caution": "Some of these results are doubtful; see the notes after them.", "structure": {"cell": {"a": 4.439, "c": 6.341}, "sites": [["Hg", "1a", 0, 0, 0], ["Zn", "1c", 0.5, 0.5, 0.5], ["Te", "2g", 0, 0.5, 0.2717]], "relaxed_in": "r²SCAN+rVV10", "starting_structure": "a calculated one from the Materials Project"}, "values": {"trapping_energy_eV": 0.0}, "ground_state": {"method": "r²SCAN+rVV10", "program": "our DFT code", "energy_above_hull_meV_per_atom": 11, "magnetic_order": "none"}, "notes_on_the_results": {"notes": ["The supercell has 48 atoms, and its images lie 11.8 Å apart. In that cell, at one mean-value k-point, away from Γ, VASP relaxed three starting distortions with PBEsol, in which none bound the hole, and then the likeliest of them with r²SCAN+rVV10. In r²SCAN+rVV10, at that k-point, the undistorted cell's highest filled orbital is 74% on Te, 18% on Hg and 8% on Zn, counting only what lies within spheres about the atoms.", "No self-trapped hole was found. From the likeliest starting structure it spread too far to count as localised in both functionals, even when the forces that it exerts on the atoms were artificially increased. So the trapping energy is given as 0. A large polaron, wider than the cell, isn't ruled out.", "A starting distortion around a single atom was calculated for Te, and for no other element. The valence-band top is mixed with Hg's 5d levels, which r²SCAN+rVV10 puts too high. That favours a free hole, so a hole that would trap itself may have been missed.", "The remaining notes are on the crystal's structure and ground state.", "Another structure of this formula, one built by analogy in space group I-42d, lies 8 meV per atom below the crystal."]}, "run_times": {"this_property": ["Our DFT code, r²SCAN single point, 2 runs (4 atoms): 7 s (72 k-points) and 8 s (294 k-points) on 4 vCPUs (AMD EPYC).", "Our DFT code, r²SCAN single point with band energies, 2 runs (4 atoms, 245 k-points): 7 s (bands at 3 k-points) and 15 s (bands at 100 k-points) on 4 vCPUs (AMD EPYC).", "Our DFT code, r²SCAN DFPT Γ-point phonons, permittivity and Born charges with their ground state (4 atoms, 294 k-points, further k-points of its own for the field's response): 88 s on 16 vCPUs (Intel Xeon)."]}}